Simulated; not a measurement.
{"formula": "CoPd3", "space_group": "R-3m", "property": "plasma frequency and Fermi velocity", "method": {"name": "r²SCAN", "program": "The DFT code and BoltzTraP2 26.3.1", "known_error": "In our tests on 28 metals, its plasma frequencies missed the measured ones by 13% in the median and were mostly too high, most of all in the magnets Fe and FeSn, at 1.7 and 2.6 times the measured."}, "notes": ["BoltzTraP2 interpolated the bands from 1064 irreducible k-points. The sums over the Fermi surface are at 300 K, without spin–orbit coupling. The plasma frequency is Drude's, unscreened. All electrons are taken to have one mean free path λ, which isn't calculated. Correlations that make electrons heavier are left out.", "These are the figures of the magnetic order that is given, and can change much with that order.", "The remaining notes are on the crystal's structure and ground state.", "r²SCAN puts the magnetic metals Cr, Fe and Co too low in energy beside many of their compounds, so one that has been made can seem unstable, most of all where that element is among its competing phases.", "r²SCAN can give a metal moments that are too large, or that the real one lacks, and can choose the wrong order."], "caution": "The crystal's structure or ground state is in some doubt; see the notes after the results.", "values": {"plasma_frequency_eV": 6.35, "rms_fermi_velocity_1e5_m_per_s": 5.0, "resistivity_times_mean_free_path_1e-16_ohm_m2": 7.33, "lowest_plasma_frequency_eV": 5.03, "highest_plasma_frequency_eV": 6.91, "resistivity_times_mean_free_path_along_best_axis_1e-16_ohm_m2": 5.91, "resistivity_times_mean_free_path_along_worst_axis_1e-16_ohm_m2": 14.1, "spin_polarisation_of_current_percent": 13}, "structure": {"cell": {"a": 2.718, "c": 26.373}, "sites": [["Co", "3a", 0, 0, 0], ["Pd", "3b", 0, 0, 0.5], ["Pd", "6c", 0, 0, 0.2552]], "relaxed_in": "r²SCAN", "starting_structure": "a guess, made by putting other elements into another crystal's structure, and relaxing or resizing it with learned potentials"}, "ground_state": {"method": "r²SCAN", "program": "dft", "energy_above_hull_meV_per_atom": 30, "magnetic_order": "ferromagnetic"}, "notes_on_the_results": {"notes": ["The plasma frequency is 6.91 eV in the ab plane and 5.03 along c, with a root mean square of 6.35.", "The resistivity times λ is 5.91 × 10⁻¹⁶ Ω m² in the ab plane and 14.1 along c, with a harmonic mean of 7.33.", "The mean plasma frequency is 4.76 eV for the majority spin and 4.19 eV for the minority spin, which add in squares. In these sums the two spins have 0.17 and 0.70 states per eV and atom, with root-mean-square velocities of 8.56 and 3.67 × 10⁵ m/s. With one relaxation time, the current's spin polarisation is 13%, in favour of the majority spin.", "The remaining notes are on the crystal's structure and ground state.", "Another structure of this formula, one from Alexandria in space group P4/mmm, lies 26 meV per atom below the crystal."]}, "run_times": {"this_property": ["r²SCAN single point with band energies, 6 runs (4 atoms, 5,400 k-points, spin-polarised): from 13 s (bands at 338 k-points) to 24 s (bands at 320 k-points) on 16 vCPUs (AMD EPYC), summing to 2.0 min.", "BoltzTraP2, band interpolation and Boltzmann transport, 3 runs (4 atoms, 16 bands): from 39 s (338 irreducible k-points) to 52 s (1,064 irreducible k-points) on 4 vCPUs (AMD EPYC), summing to 2.2 min.", "Together these used 41 vCPU-minutes."]}}